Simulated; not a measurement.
{"material": "amorphous TiO₂", "defect": "Ga in place of Ti", "method": "These results are calculated by density functional theory, in the hybrid HSE06 unless a key names another functional. The film is modelled by 6 periodic cells, with no surface, which were chosen from 8 for a low energy and a wide gap. First the learned potential PET-MAD-S 1.6 quenched them from the melt at about 50 K/ps, with springs to keep hot anions from pairing. r²SCAN then aged each by keeping whichever of over 100 local disturbances lowered it, and r²SCAN+rVV10 relaxed it to zero stress. Plain r²SCAN then relaxed its atoms once more. Each site is a random Ti atom of a cell. The film only relaxes about the defect, and isn't melted or annealed with it, so an impurity that was there during growth may be bonded otherwise. Our plane-wave PAW DFT code relaxed each charge at fixed volume and spin, first in r²SCAN (500 eV) from distorted starts and from the neighbouring charges' structures, and then in HSE06 (450 eV) from the best of those, at Γ. Spin–orbit coupling and zero-point motion are left out. Charged cells have Kumagai and Oba's correction, and vertical levels that of Gake et al., both in our own code, with the film's dielectric constants from perturbation theory in r²SCAN, at Γ in one to three of its cells.", "known_error": "In our tests, mostly on vacancies, H and main-group guests in oxides and nitrides, a site's thermodynamic level in HSE06 moved by 0.05 eV in VASP at the same structures (root mean square), by 0.2 in a cell four times as large, and by 0.2 with 60% more starts, which moved a mean of six sites by 0.1. Most hardly moved, and a few by 1 eV or more. Those starts moved HSE06's vertical levels by 0.4 eV, and formation energies in both HSE06 and r²SCAN by 0.2, apart from two sites in Si₃N₄. Where we compared them, HSE06's gaps of such cells lay from about 1.5 eV under measured ones (SiO₂ and AlN) to about 1 over (Nb₂O₅), so whether a level near an edge is in a real film's gap isn't settled.", "check_against_measurements": "In HSE06, eleven vertical levels in amorphous oxides were 0.9 eV from measured absorption, photoemission and detrapping energies (root mean square), which misses our bar of 0.6, though an absorption also has the attraction that these leave out. The error in a change was 1.2 eV, against 2.1 for predicting none. HSE06's thermodynamic levels in two silicate glasses failed against redox potentials in melts: under 80% of pairs were in order, and changes were worse than predicting none. A melt compensates each charge and these cells don't, and the errors follow the defect's charge, by about 1 eV for each unit.", "definitions": "A level is the Fermi level at which two relaxed charges are equal in energy, whatever barrier lies between them. A vertical level keeps the atoms of its first charge, and has no attraction between electron and hole. Each method's edges are its own highest filled and lowest empty levels of the same cell with nothing added. They can be tail states, and they and the film's own traps can lie on the miscoordinated atoms that a fast quench leaves. U is the level at which a charge gains an electron less that at which it loses one. It is given only at sites where every carrier is on or beside the defect, and the spin on the Ga changes in both steps with no bond between anions made or broken, so its mean needn't be the difference of the mean levels. A carrier counts as spread if under about half of it lies in a sphere of 15 atoms' volume. So small a cell can't hold a shallow, hydrogen-like state. A state with no unpaired electron is spin-restricted. Each method has its own state of each charge, which is the lowest that it found, except that one with a spread carrier has to be 0.7 eV lower to count, and one with a carrier trapped elsewhere 0.5 eV. Charges that weren't tried can be lower, as the film itself can trap further carriers. A bond is any contact within 0.45 Å of the covalent radii's sum that no third atom bridges at over 80°. Formation energies have the Fermi level at the method's own valence edge, and exchange atoms with α-Ga and ω-Ti. They leave out what the glass itself gained, where undoing the defect shows a gain. If the Ga held all the change, its formal valence would be the charge plus 4. An atom's spin or share is that in its Voronoi cell.", "charges_tried": ["0", "−1", "−2", "−3"], "site": "2 of 6", "place_angstrom": [0.69, 7.38, 4.84], "bonds_of_the_Ti_that_was_there_in_r2scan": "O at 1.91, O at 1.94, O at 1.96, O at 1.97, O at 2.01, O at 2.09, O at 2.49 Å", "the_host_cells_atoms_by_number_of_bonds_in_r2scan": {"O": {"2": 16, "3": 46, "4": 10}, "Ti": {"5": 8, "6": 26, "7": 2}}, "structure_before_relaxing_made_from_the_r2scan_host": {"lattice_angstrom": [[10.793, -0.065, -0.27], [-0.067, 10.968, -0.284], [-0.276, -0.288, 10.715]], "positions_angstrom": {"O1": [7.68, 6.9, 1.8], "O2": [7.91, 8.21, 5.47], "O3": [10.62, 1.47, -0.19], "O4": [2.48, 8.18, 9.56], "O5": [7.06, 0.1, 5.81], "O6": [9.34, 9.24, 10.44], "O7": [0.48, 2.34, 2.52], "O8": [8.64, 2.74, 4.87], "O9": [9.69, 10.28, 5.7], "O10": [10.11, 0.92, 4.14], "O11": [2.57, 9.88, 7.36], "O12": [8.84, 8.46, 7.78], "O13": [8.07, 4.98, 10.7], "O14": [4.33, 8.24, 6.93], "O15": [4.32, 9.82, 9.29], "O16": [4.97, 2.05, 4.67], "O17": [9.86, 8.01, 3.84], "O18": [8.25, 10.81, 8.24], "O19": [2.88, 0.3, 4.16], "O20": [3.62, 3.24, 7.32], "O21": [2.43, 6.11, 8.13], "O22": [8.29, 9.58, 2.93], "O23": [10.29, 6.23, 5.7], "O24": [3.7, 8.66, 4.06], "O25": [3.19, 6.56, 1.28], "O26": [7.42, 1.4, 3.32], "O27": [0.3, 3.58, 5.52], "O28": [8.16, 3.48, 1.76], "O29": [2.38, 2.29, 10.95], "O30": [8.43, 4.74, 6.47], "O31": [6.6, 2.62, 6.76], "O32": [1.12, 6.57, 0.01], "O33": [5.7, 4.17, 8.3], "O34": [7.05, 7.51, 9.61], "O35": [1.03, 5.68, 3.93], "O36": [1.36, 1.11, 6.26], "O37": [6.39, 9.19, 7.71], "O38": [5.96, 7.65, 3.84], "O39": [5.81, 10.2, 2.46], "O40": [5.01, 2.38, 9.98], "O41": [9.69, 2.17, 7.36], "O42": [9.18, 0.67, 1.75], "O43": [7.97, 2.4, 9.58], "O44": [7.0, 10.34, -0.1], "O45": [4.77, 6.48, 9.31], "O46": [5.75, 0.61, 8.55], "O47": [2.72, 3.16, 4.46], "O48": [0.59, 8.34, 7.14], "O49": [8.39, 5.83, 3.86], "O50": [1.73, 4.38, 1.92], "O51": [5.93, 4.85, 0.42], "O52": [4.22, 0.58, 0.74], "O53": [0.42, 10.17, 2.49], "O54": [2.4, 7.18, 5.72], "O55": [1.58, -0.3, 0.36], "O56": [0.13, 0.1, 8.54], "O57": [4.55, 3.57, 2.22], "O58": [5.46, 7.79, 1.02], "O59": [10.3, 5.99, 1.4], "O60": [1.02, 9.45, 4.84], "O61": [9.71, 6.04, 8.53], "O62": [3.93, 5.65, 4.1], "O63": [3.25, 9.34, 1.69], "O64": [4.84, 5.87, 6.65], "O65": [3.21, 4.57, 9.9], "O66": [4.19, 0.79, 6.79], "O67": [9.92, 4.03, 3.16], "O68": [1.45, 7.81, 3.03], "O69": [10.62, 3.69, 10.07], "O70": [6.11, 4.32, 4.86], "O71": [7.11, 6.44, 7.26], "O72": [6.73, 1.64, 0.95], "Ti73": [6.8, 1.71, 5.08], "Ti74": [9.37, 1.26, 8.88], "Ti75": [3.12, 1.49, 5.43], "Ti76": [2.88, 6.72, -0.52], "Ti77": [1.0, 2.9, 0.78], "Ti78": [9.46, 4.66, 4.98], "Ti79": [4.55, 10.14, 7.52], "Ti80": [5.34, 11.38, 10.14], "Ti81": [0.75, 10.3, 6.89], "Ti82": [3.88, 4.9, 8.06], "Ti83": [4.17, 7.09, 5.09], "Ti84": [10.0, 9.93, 3.7], "Ti85": [7.85, 7.73, 3.62], "Ti86": [5.73, 7.37, 8.01], "Ti87": [4.15, 3.65, 0.41], "Ti88": [9.19, 2.19, 3.0], "Ti89": [4.51, 3.84, 3.96], "Ti90": [1.5, 6.31, 1.97], "Ti91": [8.02, 9.75, 6.44], "Ti92": [6.54, 4.63, 6.6], "Ti93": [3.15, 10.07, -0.01], "Ti94": [9.02, 6.75, 7.08], "Ti95": [10.62, 10.78, 0.53], "Ti96": [1.13, 3.84, 3.64], "Ti97": [7.22, 3.37, 0.14], "Ti98": [9.9, 5.3, 10.18], "Ti99": [4.94, 8.68, 2.54], "Ti100": [7.38, 0.04, 2.01], "Ti101": [5.18, 2.3, 7.91], "Ti102": [2.29, 7.95, 7.55], "Ti103": [6.54, 6.63, 0.21], "Ti104": [10.45, 1.89, 5.76], "Ti105": [2.18, 9.62, 3.31], "Ti106": [7.88, 9.18, 9.34], "Ti107": [8.73, 5.3, 2.02], "Ga108": [0.69, 7.38, 4.84]}}, "gap_in_hse06_ev": 4.27, "gap_in_r2scan_ev": 3.01, "levels": [{"charges": "0/−1", "above_valence_edge_in_hse06_ev": 1.18, "below_conduction_edge_in_hse06_ev": 3.09, "above_valence_edge_in_r2scan_ev": 0.46, "notes_on_hse06": ["Here a carrier lies mainly on the film's atoms beyond the defect's first neighbours at charge 0, in a trap that the film has anyway or that the defect made."]}, {"charges": "−1/−2", "above_valence_edge_in_hse06_ev": 3.72, "below_conduction_edge_in_hse06_ev": 0.55, "above_valence_edge_in_r2scan_ev": 3.02, "notes_on_hse06": ["Here a carrier lies mainly on the film's atoms beyond the defect's first neighbours at charge −2, in a trap that the film has anyway or that the defect made."]}, {"charges": "−2/−3", "above_valence_edge_in_hse06_ev": 3.82, "below_conduction_edge_in_hse06_ev": 0.45, "above_valence_edge_in_r2scan_ev": 3.13, "notes_on_hse06": ["Here a carrier lies mainly on the film's atoms beyond the defect's first neighbours at charge −2 and −3, in a trap that the film has anyway or that the defect made."]}], "states_in_hse06": [{"charge": "0", "unpaired_electrons": 1, "carriers": "some trapped elsewhere in the film", "lowest_of_the_charges_tried_at_fermi_levels": "below 1.18 eV", "formation_energy_in_r2scan_ev": 5.84, "bonds_of_the_added_Ga": "O at 1.88, O at 1.90, O at 1.91, O at 1.95, O at 2.02 Å", "atoms_with_most_spin": [{"atom": "O56", "spin": 0.86, "from_the_added_atom_angstrom": 5.4, "bonds": "Ti at 1.94, Ti at 2.16 Å"}, {"atom": "O41", "spin": 0.12, "from_the_added_atom_angstrom": 6.1, "bonds": "Ti at 1.80, Ti at 1.80 Å"}], "other_minima": [{"uncorrected_energy_over_this_in_hse06_ev": 0.16, "unpaired_electrons": 1}, {"uncorrected_energy_over_this_in_hse06_ev": 0.58, "unpaired_electrons": 1, "carriers": "on or beside the defect"}], "unpaired_electrons_tried_in_either_method": [1], "starts": {"HSE06": 3, "r²SCAN": 9}, "largest_force_ev_per_angstrom": 0.028, "relaxed_positions_of_atoms_that_moved_over_0.15_angstrom": {"O38": [6.12, 7.72, 3.71], "O48": [0.58, 8.53, 7.44], "O54": [2.19, 7.2, 5.82], "O56": [0.25, 0.36, 8.44], "Ti81": [0.85, 10.21, 6.72], "Ti83": [3.89, 7.06, 5.23], "Ti102": [2.27, 7.99, 7.71], "Ga108": [0.62, 7.2, 4.75]}}, {"charge": "−1", "unpaired_electrons": 0, "lowest_of_the_charges_tried_at_fermi_levels": "above 1.18 eV and below 3.72 eV", "formation_energy_in_r2scan_ev": 6.3, "correction_included_in_hse06_ev": 0.08, "bonds_of_the_added_Ga": "O at 1.88, O at 1.91, O at 1.93, O at 1.96, O at 2.03, O at 2.29 Å", "unpaired_electrons_tried_in_either_method": [0], "starts": {"HSE06": 1, "r²SCAN": 7}, "largest_force_ev_per_angstrom": 0.035, "relaxed_positions_of_atoms_that_moved_over_0.15_angstrom": {"O38": [6.1, 7.71, 3.7], "O48": [0.57, 8.45, 7.42], "O54": [2.2, 7.18, 5.8], "Ti83": [3.9, 7.07, 5.23], "Ga108": [0.62, 7.25, 4.75]}}, {"charge": "−2", "unpaired_electrons": 1, "carriers": "some trapped elsewhere in the film", "lowest_of_the_charges_tried_at_fermi_levels": "above 3.72 eV and below 3.82 eV", "formation_energy_in_r2scan_ev": 9.33, "correction_included_in_hse06_ev": 0.22, "bonds_of_the_added_Ga": "O at 1.88, O at 1.91, O at 1.92, O at 1.96, O at 2.05, O at 2.28 Å", "atoms_with_most_spin": [{"atom": "Ti88", "spin": 0.76, "from_the_added_atom_angstrom": 5.6, "bonds": "O at 2.01, O at 2.03, O at 2.04, O at 2.05, O at 2.09, O at 2.10, O at 2.18 Å"}], "other_minima": [{"uncorrected_energy_over_this_in_hse06_ev": 0.12, "unpaired_electrons": 1}], "unpaired_electrons_tried_in_either_method": [1], "starts": {"HSE06": 2, "r²SCAN": 12}, "largest_force_ev_per_angstrom": 0.024, "relaxed_positions_of_atoms_that_moved_over_0.15_angstrom": {"O38": [6.07, 7.7, 3.71], "O48": [0.57, 8.45, 7.43], "O54": [2.21, 7.19, 5.8], "Ti83": [3.91, 7.07, 5.22], "Ga108": [0.62, 7.24, 4.75]}}, {"charge": "−3", "unpaired_electrons": 2, "carriers": "some trapped elsewhere in the film", "lowest_of_the_charges_tried_at_fermi_levels": "above 3.82 eV", "formation_energy_in_r2scan_ev": 12.46, "correction_included_in_hse06_ev": 0.38, "bonds_of_the_added_Ga": "O at 1.88, O at 1.90, O at 1.92, O at 1.98, O at 2.05 Å", "atoms_with_most_spin": [{"atom": "Ti83", "spin": 0.87, "from_the_added_atom_angstrom": 3.5, "bonds": "O at 1.85, O at 1.96, O at 2.00, O at 2.17, O at 2.21, O at 2.43 Å"}, {"atom": "Ti88", "spin": 0.76, "from_the_added_atom_angstrom": 5.7, "bonds": "O at 2.01, O at 2.03, O at 2.05, O at 2.05, O at 2.09, O at 2.10, O at 2.17 Å"}], "other_minima": [{"uncorrected_energy_over_this_in_hse06_ev": 0.06, "unpaired_electrons": 2}, {"uncorrected_energy_over_this_in_hse06_ev": 0.36, "unpaired_electrons": 0}], "unpaired_electrons_tried_in_either_method": [0, 2], "starts": {"HSE06": 3, "r²SCAN": 20}, "largest_force_ev_per_angstrom": 0.016, "relaxed_positions_of_atoms_that_moved_over_0.15_angstrom": {"O48": [0.58, 8.46, 7.42], "O54": [2.23, 7.24, 5.79], "Ga108": [0.66, 7.24, 4.77]}}]}